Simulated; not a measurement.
{"formula": "ZnS", "space_group": "F-43m", "property": "the optical frequencies, with the atoms that move in each", "method": {"name": "lattice dynamics at Γ, starting from the crystal as relaxed in LAK", "program": "VASP 6.6.1", "run_in": "LAK", "as_run": ["VASP calculated the vibrations at Γ from displacements in LAK, for the relaxed crystal."], "in_general": "The harmonic frequencies at the zone centre of the primitive cell are calculated in the ground state's own method and magnetic order, for a metal or an insulator. They leave out the longitudinal shift, anharmonicity and the rest of the zone, so they can't show that a crystal is stable. Against 15 or more crystals' measurements, r²SCAN's and HSE06's highest frequency was typically 2 or 3% off, more if soft. Our DFT code gives the force constants, or VASP the forces on displaced atoms, from which our own scripts take them. The scripts impose the crystal's symmetry and the acoustic sum rule, and find the modes."}, "notes": ["VASP calculated the vibrations at Γ from displacements in LAK, for the relaxed crystal."], "structure": {"cell": {"a": 5.455}, "sites": [["Zn", "4a", 0, 0, 0], ["S", "4c", 0.25, 0.25, 0.25]], "relaxed_in": "LAK", "starting_structure": "a measured one from the Crystallography Open Database"}, "values": {"lowest_optical_vibration_at_Γ_in_cm⁻¹": 270, "highest_vibration_at_Γ_without_the_longitudinal_shift_in_cm⁻¹": 270}, "notes_on_the_results": {"notes": ["Optical vibrations at Γ in cm⁻¹: 270 (×3). Its kinetic energy is 67% S and 33% Zn. In a polar crystal these are the transverse frequencies.", "Each element's frequency in cm⁻¹, if one of its atoms moved in every primitive cell, all in step, with the other atoms held, as a root mean square over sites and directions: Zn 155 and S 221. That leaves out the forces between an atom and its own copies, the nearest 3.9 Å away, so an atom that moved alone could be far faster. The root mean square of all the frequencies at Γ, with the three acoustic ones as zero, is 191 cm⁻¹."]}, "run_times": {"this_calculation": ["VASP, LAK forces in one displaced cell for Γ phonons, 4 runs (2 atoms, 7×7×7 k-mesh): 24 to 26 s each on 16 vCPUs, summing to 99 s."]}}